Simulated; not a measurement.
{"formula": "RbNaIn2Br8", "space_group": "I-4m2", "property": "spin–orbit splittings at the band edges", "method": {"name": "r²SCAN with spin–orbit coupling", "program": "dft", "known_error": "In our tests on 11 semiconductors with no atom heavier than tellurium, r²SCAN's split-off energies were typically 5% under the measured ones (in Carrier and Wei, arXiv:cond-mat/0403409), while its gaps are usually too narrow, and its spin splittings have had only one test against measurement (Sakano et al., arXiv:1205.3005)."}, "notes": ["The bands, and so the gap, were made self-consistent with spin–orbit coupling, with no atom moved.", "The remaining notes are on the crystal's structure and ground state.", "The gap of a halide in r²SCAN+rVV10 is typically 25 to 35% too narrow, by our tests."], "structure": {"cell": {"a": 10.395, "c": 8.63}, "sites": [["Rb", "2a", 0, 0, 0], ["Na", "2c", 0, 0.5, 0.25], ["In", "2b", 0, 0, 0.5], ["In", "2d", 0, 0.5, 0.75], ["Br", "8i", 0.1955, 0, 0.6725], ["Br", "8i", 0.3178, 0, 0.0587]], "relaxed_in": "r²SCAN+rVV10", "starting_structure": "a calculated one from the Alexandria database"}, "values": {"r²SCAN_gap_without_the_coupling_eV": 3.44, "r²SCAN_gap_with_the_coupling_eV": 3.33, "valence_top_at": "Γ", "conduction_bottom_at": "Γ", "valence_spin_splitting_meV": 0, "valence_spin_splitting_coefficient_α_eV_Å": "under 0.05", "conduction_spin_splitting_meV": 0, "conduction_spin_splitting_coefficient_α_eV_Å": "under 0.05"}, "ground_state": {"method": "r²SCAN+rVV10", "program": "dft", "energy_above_hull_meV_per_atom": 84, "magnetic_order": "none"}, "notes_on_the_results": {"notes": ["Without the coupling, neither edge is a threefold level that lies clear of the other bands, so no split-off energy is given.", "Spins at the valence edge: the band's two branches lie within 1 meV of each other. Near Γ they have no splitting that is linear in k, or one with a coefficient under 0.05 eV Å. The fit gives about 0.035, which is too small to be resolved here.", "Spins at the conduction edge: the band's two branches lie within 1 meV of each other. Near Γ they have no splitting that is linear in k, or one with a coefficient under 0.05 eV Å. The fit gives about 0.005, which is too small to be resolved here."]}, "run_times": {"this_property": ["r²SCAN single point, 2 runs (12 atoms): 20 s (3×3×3 k-mesh) and 23 s (5×5×5 k-mesh) on 4 vCPUs (Intel Xeon).", "r²SCAN single point with band energies, 2 runs (12 atoms, 3×3×3 k-mesh): 20 s (bands at 38 k-points) and 22 s (bands at 21 k-points) on 4 vCPUs (Intel Xeon).", "r²SCAN+SOC single point with band energies (12 atoms, 3×3×3 k-mesh, with a search for the band edges over many further k-points): 41 s on 16 vCPUs (Intel Xeon).", "Together these used 17 vCPU-minutes."]}}